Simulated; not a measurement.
{"formula": "Na2HfGeSe4", "space_group": "P2/m", "property": "orbital make-up of the electronic states", "method": {"name": "r²SCAN, with Löwdin's projections of the states", "program": "our DFT code", "known_error": "In our tests on 61 crystals, our DFT code and VASP agreed within 0.05 eV on a centre and 1 point on a share nine times in ten, but another choice of orbitals often changes a share by 10 to 60% of itself, and typically moves a centre by 0.1 eV, or by 0.3 for an early metal's d and 0.7 for a metal's p."}, "notes": ["Our DFT code projects the states on free atoms' orbitals, made orthogonal by Löwdin's method, and our own script averages over energy, so counts and shares are approximate.", "A shell's centre is the mean energy of the middle 80% of its filled states, over all its element's atoms, and its marks are the means around their 10% and 90% points. Its count includes its share of the bonds, so a formally empty shell has one too.", "Energies are from the valence-band top, and states are counted down to −17 eV. A shell may have gaps between its marks, so its centre is a mean and needn't be a level. Weight in a distant band can pull a mark far out, and the centre too.", "The shares of the highest filled and the lowest empty state are means over any states that are degenerate with them. Those within 0.3 eV can differ, since a flatter band nearby can outweigh that state.", "The rest of the states lies in shells that aren't named, such as most elements' outer s, or in no orbital, as between the atoms. Most metals' empty p shells aren't projected on, so their neighbours' counts and shares take in part of that weight.", "These states are calculated without spin–orbit coupling, which would split Hf 5d and Se 4p."], "values": {"filled_shells": {"Hf 5d": {"electrons_per_atom": 2.6, "centre_eV": null, "lower_mark_eV": null, "upper_mark_eV": -1.4}, "Ge 4s": {"electrons_per_atom": 1.9, "centre_eV": -6.6, "lower_mark_eV": -10.4, "upper_mark_eV": -0.6}, "Ge 4p": {"electrons_per_atom": 1.8, "centre_eV": null, "lower_mark_eV": null, "upper_mark_eV": -2.2}, "Se 4p": {"electrons_per_atom": 4.8, "centre_eV": -2.99, "lower_mark_eV": -4.9, "upper_mark_eV": -1.3}}, "shares_within_0.3_eV_of_the_valence_band_top_percent": {"Se 4p": 63, "Ge 4s": 24, "Hf 5d": 8, "Ge 4p": 1, "the rest": 4}, "shares_within_0.3_eV_of_the_conduction_band_bottom_percent": {"Hf 5d": 80, "Se 4p": 9, "the rest": 11}, "shares_of_the_highest_filled_state_percent": {"Se 4p": 69, "Ge 4s": 27, "the rest": 4}, "shares_of_the_lowest_empty_state_percent": {"Hf 5d": 82, "Se 4p": 6, "the rest": 12}}, "structure": {"cell": {"a": 6.963, "b": 3.947, "c": 7.165, "beta": 107.78}, "sites": [["Na", "1a", 0, 0, 0], ["Na", "1e", 0.5, 0.5, 0], ["Hf", "1f", 0, 0.5, 0.5], ["Ge", "1g", 0.5, 0, 0.5], ["Se", "2m", 0.2304, 0, 0.7174], ["Se", "2n", 0.246, 0.5, 0.28]], "relaxed_in": "r²SCAN", "starting_structure": "a calculated one from the Alexandria database"}, "ground_state": {"method": "r²SCAN", "program": "our DFT code", "energy_above_hull_meV_per_atom": 43, "magnetic_order": "none"}, "notes_on_the_results": {"notes": ["Part of Hf 5d lies far down, among the s bands, which pull its lower mark down to −11.1 eV, and can pull its centre too, which comes out at −3.94 eV, so neither is given as a value.", "Part of Ge 4p lies far down, among the s bands, which pull its lower mark down to −13.1 eV, and can pull its centre too, which comes out at −4.76 eV, so neither is given as a value.", "The remaining notes are on the crystal's structure and ground state.", "At its size, the gap in r²SCAN is typically 20 to 40% too narrow, by our tests, and can be under half the real one."]}, "run_times": {"this_property": ["Our DFT code, r²SCAN single point with density of states (8 atoms, 200 k-points, 1,008-point k-mesh for the density of states): 29 s on 16 vCPUs (Intel Xeon)."]}}